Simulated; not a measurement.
{"formula": "MgAu4In", "space_group": "Cmmm", "property": "orbital make-up of the electronic states", "method": {"name": "r²SCAN, with Löwdin's projections of the states", "program": "our DFT code", "known_error": "In our tests on 61 crystals, our DFT code and VASP agreed within 0.05 eV on a centre and 1 point on a share nine times in ten, but another choice of orbitals often changes a share by 10 to 60% of itself, and typically moves a centre by 0.1 eV, or by 0.3 for an early metal's d and 0.7 for a metal's p."}, "notes": ["Our DFT code projects the states on free atoms' orbitals, made orthogonal by Löwdin's method, and our own script averages over energy, so counts and shares are approximate.", "A shell's centre is the mean energy of the middle 80% of its filled states, over all its element's atoms, and its marks are the means around their 10% and 90% points. Its count includes its share of the bonds, so a formally empty shell has one too.", "Energies are from the Fermi level, and states are counted down to −12 eV, or −17 for In 5s and In 5p. A shell may have gaps between its marks, so its centre is a mean and needn't be a level. Weight in a distant band can pull a mark far out, and the centre too.", "Densities of states are of both spins, and are converged to about 5%, except beside narrow peaks and in dips. Those at the Fermi level are averaged over about 0.1 eV, so beside a steep edge they take in its tail.", "These states are calculated without spin–orbit coupling, which would split Au 5d and In 5p."], "caution": "Some of these results are doubtful; see the notes after them.", "structure": {"cell": {"a": 5.007, "b": 8.778, "c": 4.993}, "sites": [["Mg", "2a", 0, 0, 0], ["Au", "4i", 0, 0.3351, 0], ["Au", "4j", 0, 0.1625, 0.5], ["In", "2c", 0.5, 0, 0.5]], "relaxed_in": "r²SCAN", "starting_structure": "a calculated one from the Alexandria database"}, "values": {"filled_shells": {"Au 5d": {"electrons_per_atom": 9.7, "centre_eV": -4.68, "lower_mark_eV": -6.1, "upper_mark_eV": -3.1}, "In 5s": {"electrons_per_atom": 1.3, "centre_eV": -6.33, "lower_mark_eV": -9.1, "upper_mark_eV": -1.0}, "In 5p": {"electrons_per_atom": 2.6, "centre_eV": -4.05, "lower_mark_eV": -7.2, "upper_mark_eV": -0.7}}, "states_at_the_fermi_level_per_eV_per_atom": 0.29, "mean_states_per_eV_per_atom_in_ranges_from_the_fermi_level": {"−1.5 to 0 eV": 0.29, "−0.3 to 0 eV": 0.29, "0 to 0.3 eV": 0.29, "0 to 1.5 eV": 0.25}, "shares_at_the_fermi_level_percent": {"In 5p": 19, "Au 5d": 14, "In 5s": 8, "the rest": 58}, "states_at_the_fermi_level_per_eV_per_atom_of_its_element": {"Au 5d": 0.06, "In 5s": 0.14, "In 5p": 0.34}}, "ground_state": {"method": "r²SCAN", "program": "our DFT code", "energy_above_hull_meV_per_atom": 36, "magnetic_order": "none"}, "notes_on_the_results": {"notes": ["Within 1.5 eV of the Fermi level the density of states, per eV and atom and averaged over about 0.1 eV, is highest (0.32) at −0.70 eV. Within 1.5 eV of the Fermi level it is lowest (0.20) at +1.40 eV.", "The rest of the states lies in shells that aren't named, such as most elements' outer s, or in no orbital, as between the atoms. At the Fermi level it is so large that the named shells are a poor description. Most metals' empty p shells aren't projected on, so their neighbours' counts and shares take in part of that weight.", "The remaining notes are on the crystal's structure and ground state.", "The crystal's relaxation began in space group C2/m with 6 atoms in the primitive cell, and ended within 0.03 Å of the higher symmetry of space group Cmmm."]}, "run_times": {"this_property": ["Our DFT code, r²SCAN single point with density of states (6 atoms, 448 k-points, 2,925-point k-mesh for the density of states): 24 s on 16 vCPUs (AMD EPYC)."]}}